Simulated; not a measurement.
{"material": "perovskite SrTiO₃ with 4 Ca for Sr in 8 formula units, with its cations in a quasi-random order, as a (001) film clamped to the lattice of LaNiO₃", "wanted": "its permittivity, soft modes and gap, as a capacitor's dielectric", "series": ["perovskite SrTiO₃ with 4 M for Sr in 8 formula units, with its cations in a quasi-random order, as a (001) film clamped to the lattice of LaNiO₃: M changes", "perovskite SrTiO₃ with 4 Ca for Sr in 8 formula units, with its cations in a quasi-random order, as a (001) film clamped to the lattice of an electrode: the electrode changes"], "method": "Plane-wave PAW DFT in VASP 6.6.1 (a patched build, r10), at 0 K and without spin, in a neutral periodic cell, Sr₄Ca₄Ti₈O₂₄. It has a cutoff of 600 eV, mostly the GW potentials, a correction for Pulay stress, and 8 k-points, moved a quarter of a step off Γ. Its cations' order is the one in that cell whose pair correlations are nearest to a random alloy's. The learned potential PET-MAD searched for distortions from 33 shaken starts, and PBEsol relaxed its lowest 3 minima and went on from the lowest. As the cell repeats, its added Ca atoms form an endless network of sites under 4 Å apart. Each functional relaxed the atoms and the lattice itself, and went on downhill wherever a vibration at Γ was unstable, alone or with a strain, whose stiffness was taken from the learned potential. So only distortions with this cell's period were tried. The film is a bulk cell with no surfaces, which can stretch and shear out of its plane. Its strain is counted from the stress-free cell's lattice in the same functional, made cubic at its own volume, and is positive in tension. The electrode gives only its lattice, which is relaxed in that functional without spin. The misfit is between the two crystals' lattices, each averaged to its ideal phase's symmetry. Force constants are by central differences: along all 117 directions in PBEsol, and along the soft and polar ones (19 in r²SCAN+rVV10 and 19 in the LDA) in the others, with PBEsol's between the rest. Optical permittivities and Born charges are by perturbation theory, which VASP doesn't have for meta-GGAs. So each permittivity that is labelled r²SCAN+rVV10 has that functional's structure and forces, but PBEsol's optical part and Born charges on that structure. For fields of 1 MV/cm, the atoms are relaxed at fixed strain under the field's forces on their zero-field Born charges, with the symmetry that the field leaves. Gaps are on a finer mesh through Γ. A hybrid's is for the r²SCAN+rVV10 structure, as PBEsol's gap there plus the hybrid's change from it on a coarse mesh. The dielectric-dependent hybrid is PBE0 with its share of exact exchange set to 1 over PBEsol's mean optical permittivity there.", "definitions": "Permittivities are relative and at fixed strain, for one domain with classical ions at 0 K, and have no part from moving walls, hopping defects or carriers. a, b and c are the conventional axes of the ideal perovskite structure, as this cell deforms them. Where it shears them, values along a, b and c are along the three perpendicular directions that lie nearest to them. A mean is a third of the trace. A numerical range is for every force constant being 0.1 eV/Å² stiffer or softer, and a permittivity is given as over a value where a direction that carries a dipole is too flat to resolve. The permittivity between two fields is the change in electric displacement over the change in field, each applied to the relaxed cell. An axis's soft mode is the lowest transverse vibration that gives at least a tenth of the ions' permittivity along it, or else the one that gives most. Where several give about a tenth, a slight change in the forces can change which that is. Even with no strain, a film's plane can split equal vibrations, and so their share. A negative frequency is an imaginary one. A polar distortion is one that allows a polarisation which the ions on their ideal sites wouldn't, and may be only a dopant's off-centring. Shifts are from the nearest ideal sites, less the anions' mean shift. Their polarisation has no part from the electrons, and includes that of the atoms that move around a dopant or vacancy, which isn't ferroelectricity. Space groups hold within 0.012 Å, and coordinations are Hoppe's effective ones. A cell's framework is the bonds of the cations on Ti's sites, up to 1.3 times each one's mean length. The cell counts as its phase while it keeps most of the ideal framework's bonds, gains few others, and keeps roughly its shape, so it may be tilted, distorted, or rebuilt around a dopant.", "known_errors": ["Against measurements, where the first method is judged by marks that were set beforehand. In these checks alone, a cell with any polar distortion counts as having a 1/ε of 0, since none of the measured crystals is ferroelectric.", "1/ε of titanates and KTaO₃ at room temperature, in r²SCAN+rVV10, PBEsol and the LDA: 5 values are off by a mean 46%, 61% and 32%, or with signs −43%, −61% and −12% (mark 20%). That misses. Scored again afterwards, with each polar cell's own permittivity: 5 values are off by a mean 36%, 42% and 32%, or with signs −33%, −41% and −12%.", "1/ε of rutile, titanates and BaZrO₃ under 50 K, in r²SCAN+rVV10, PBEsol and the LDA: 6 values are off by a mean 32%, 49% and 31%, or with signs −27%, −49% and −2.7% (mark 20%). That misses.", "1/ε between undoped oxides or their axes, in r²SCAN+rVV10, PBEsol and the LDA: 20 changes are off by 23%, 24% and 26% of their mean size (mark 50%); the sign is right in 20, 20 and 20 of 20 (mark 80%). That passes. Scored again afterwards, with each polar cell's own permittivity: 20 changes are off by 24%, 26% and 26% of their mean size; the sign is right in 20, 19 and 20 of 20.", "1/ε with doping or alloying, in rutile, perovskites and MgO, where Al in rutile has only a sign, in r²SCAN+rVV10, PBEsol and the LDA: 7 changes are off by 132%, 122% and 136% of their mean size (mark 50%); the sign is right in 8, 5 and 7 of 10 (mark 80%). That misses. Scored again afterwards, with each polar cell's own permittivity: 7 changes are off by 62%, 72% and 63% of their mean size; the sign is right in 8, 6 and 7 of 10.", "Whether a crystal, alloy or strained film is ferroelectric when cold, in r²SCAN+rVV10, PBEsol and the LDA: it's right in 17, 15 and 17 of 19 (mark 80%). That passes.", "Anatase's soft mode under strain, with no measurement on strained rutile, in r²SCAN+rVV10, PBEsol and the LDA: 3 changes are off by 113%, 121% and 62% of their mean size (mark 50%); the sign is right in 3, 3 and 3 of 3 (mark 100%). That misses.", "SrTiO₃'s permittivity between ±1 MV/cm at room temperature, from a fit that is probably extrapolated, and which of two directions in rutile a field lowers more, in r²SCAN+rVV10, PBEsol and the LDA: 1 value is off by 39%, 54% and 17%, or with signs 39%, 54% and 17% (mark 30%); the sign is right in 1, 1 and 1 of 1 (mark 100%). That misses.", "Undoped oxides' soft modes at room temperature, in r²SCAN+rVV10, PBEsol and the LDA: 11 values are off by a mean 17%, 27% and 15%, or with signs −14%, −27% and −9% (mark 15%). That misses.", "Lattice constants from rutile to RuO₂, IrO₂ and SnO₂, in r²SCAN+rVV10, PBEsol and the LDA: 6 changes are off by 10%, 17% and 16% of their mean size (mark 20%); the sign is right in 6, 6 and 6 of 6 (mark 100%). That passes.", "Undoped oxides' lattice constants at room temperature, in r²SCAN+rVV10, PBEsol and the LDA: 12 values are off by a mean 0.2%, 0.3% and 1.2%, or with signs −0.2%, −0.3% and −1.2% (mark 0.5%). That passes.", "Undoped oxides' optical permittivity, which for the first method is PBEsol's on its structure, in r²SCAN+rVV10, PBEsol and the LDA: 7 values are off by a mean 15%, 16% and 15%, or with signs 15%, 16% and 15% (mark 10%). That misses.", "Undoped oxides' gaps, mostly optical ones, in HSE06, the dielectric-dependent hybrid, r²SCAN+rVV10, PBEsol and the LDA: 18 values are off by a mean 8%, 6%, 29%, 42% and 40%, or with signs −2.6%, 3.0%, −29%, −42% and −40% (mark 10%); 11 changes are off by 38%, 20%, 38%, 48% and 43% of their mean size (mark 50%); the sign is right in 10, 11, 10, 9 and 10 of 11 (mark 80%). That passes.", "Undoped SrTiO₃ is slightly ferroelectric here in r²SCAN+rVV10 and PBEsol, but not in the LDA, so a change that undoes this can raise its permittivity. The real crystal isn't polar even when cold, because of its ions' quantum motion, which is left out here.", "A ferroelectric cell's permittivity is that of one frozen domain. So a dopant or strain that makes it more polar can lower it here, and yet raise it at room temperature, by bringing the Curie point nearer. No such permittivity has a check against measurements.", "A finer k-mesh moved a soft mode's force constant by up to 0.1 eV/Å² in rutile, anatase and SrTiO₃, which is about 3% of a permittivity of 100, and 30% of one of 1,000. Equivalent axes can differ by as much. Four cases were repeated whole on finer meshes, which moved their gaps by under 1%.", "In the first 63 repeats in Quantum ESPRESSO, with other potentials, PBEsol's 1/ε differed by a median 3%. Soft crystals differed more: KTaO₃'s permittivity was about 330 here and 2,500 there, and BaO's 109 and 75.", "A doped cell is one arrangement, and not an average over them. So the arrangement, and the cell's shape, can decide the sign of a change, and of a trend with the share.", "The learned potential slightly favours polar forms. Of the first 135 cells that were searched again from another seed, two ended lower, by 1 and 4 meV per formula unit. "], "doubts": ["Some of these results are doubtful; see the notes after them."], "static_permittivity_along_a_b_c": {"r²SCAN+rVV10": [145], "PBEsol": [129], "LDA": [81.0, 84.3]}, "optical_permittivity_along_a_b_c": {"PBEsol on the r²SCAN+rVV10 structure": [6.16, 6.2, 5.67], "PBEsol": [6.12, 6.14, 5.56], "LDA": [6.21, 6.25, 5.77]}, "normal to the film": {"static_permittivity's_numerical_range": {"r²SCAN+rVV10": [51.4, 75.6], "PBEsol": [42.3, 48.5], "LDA": [52.8, 57.6]}, "permittivity_between_fields_of_±1_MV_per_cm": {"r²SCAN+rVV10": 61.1, "PBEsol": 45.6, "LDA": 58.9}, "polarisation_gained_in_each_field_uC_per_cm2": {"r²SCAN+rVV10": [4.24, 6.41], "PBEsol": [3.54, 4.37], "LDA": [4.22, 6.03]}, "energy_stored_in_each_field_J_per_cm3": {"r²SCAN+rVV10": [2.05, 3.53], "PBEsol": [1.73, 2.28], "LDA": [2.03, 3.31]}}, "soft_mode_along_a_b_c_per_cm": {"r²SCAN+rVV10": [102, 41, 113], "PBEsol": [99, 32, 109], "LDA": [105, 97, 118]}, "its_share_of_the_ions'_permittivity": {"r²SCAN+rVV10": [0.11, 0.2, 0.21], "PBEsol": [0.14, 0.12, 0.2], "LDA": [0.1, 0.16, 0.17]}, "the_cell's_lowest_and_highest_optical_vibration_per_cm": {"PBEsol": [32, 836]}, "gap_eV": {"r²SCAN+rVV10": 2.61, "PBEsol": 2.19, "LDA": 2.19, "HSE06": 3.75, "dielectric-dependent hybrid": 3.72}, "dielectric-dependent_hybrid's_share_of_exact_exchange": 0.166, "space_group": {"r²SCAN+rVV10": "Pm, with a polar distortion", "PBEsol": "Pm, with a polar distortion", "LDA": "Pm, with a polar distortion"}, "a_b_c_A": {"r²SCAN+rVV10": [3.806, 3.806, 3.922], "PBEsol": [3.796, 3.796, 3.928], "LDA": [3.759, 3.759, 3.874]}, "angles_deg": {"r²SCAN+rVV10": [90.0, 90.0, 90.0], "PBEsol": [90.0, 90.0, 90.0], "LDA": [89.9, 90.0, 90.0]}, "volume_per_formula_unit_A3": {"r²SCAN+rVV10": 56.8, "PBEsol": 56.59, "LDA": 54.74}, "mean_polar_shift_of_Ti_along_a_b_c_A": {"r²SCAN+rVV10": [0.0, 0.005, 0.125], "PBEsol": [0.0, 0.009, 0.143], "LDA": [0.0, 0.011, 0.114]}, "mean_angle_at_the_anions_that_join_octahedra_deg": {"r²SCAN+rVV10": 160.9, "PBEsol": 160.0, "LDA": 159.5}, "as_a_film": {"normal_along_a_b_c": [0.0, 0.0, 1.0], "electrode's_a_A": {"r²SCAN+rVV10": [3.806], "PBEsol": [3.796], "LDA": [3.759]}, "strain_of_a_that_sets_the_plane_percent": {"r²SCAN+rVV10": [-1.6], "PBEsol": [-1.75], "LDA": [-1.67]}, "mean_stress_in_the_plane_GPa": {"r²SCAN+rVV10": -4.5, "PBEsol": -4.6, "LDA": -5.6}, "energy_over_the_stress-free_cell_meV_per_formula_unit": {"r²SCAN+rVV10": 29.9, "PBEsol": 33.7, "LDA": 35.2}}, "what_explains_them_in_r²SCAN+rVV10": {"by_element": {"Sr": {"mean_bond_A": 2.652, "shortest_bond_A": 2.452, "coordination": 10.1, "largest_shift_A": 0.13, "mean_PBEsol_born_charge_along_a_b_c_e": [2.52, 2.48, 2.6]}, "Ca": {"mean_bond_A": 2.513, "shortest_bond_A": 2.302, "coordination": 8.0, "largest_shift_A": 0.25, "mean_PBEsol_born_charge_along_a_b_c_e": [2.49, 2.6, 2.49]}, "Ti": {"mean_bond_A": 1.932, "shortest_bond_A": 1.852, "coordination": 5.7, "largest_shift_A": 0.14, "mean_PBEsol_born_charge_along_a_b_c_e": [7.0, 7.04, 5.99]}, "O": {"largest_shift_A": 0.41, "mean_PBEsol_born_charge_along_a_b_c_e": [-3.17, -3.19, -2.84]}}, "framework's_bonds": {"ideal": 48, "lost": 0, "new": 0}, "valence_edge": {"over_the_mean_potential_at_the_oxygen_cores_eV": 122.15, "elements'_shares": {"O": 0.97}}, "conduction_edge": {"over_the_mean_potential_at_the_oxygen_cores_eV": 124.75, "elements'_shares": {"Ti": 0.94}}}, "changes": {"from": "perovskite SrTiO₃ with 4 Ca for Sr in 8 formula units, with its cations in a quasi-random order, as a (001) film at 0% biaxial strain", "1000 over the static permittivity normal to the film": {"r²SCAN+rVV10": 12.3, "PBEsol": 16.8, "LDA": 10.6, "methods_agree_on_the_sign": "yes"}, "1000 over the mean static permittivity": {"r²SCAN+rVV10": 7.2, "PBEsol": 4.1, "LDA": 8.3, "methods_agree_on_the_sign": "yes"}, "the permittivity between fields of ±1 MV/cm normal to the film": {"r²SCAN+rVV10": -82.9, "PBEsol": -100.4, "LDA": -61.1, "methods_agree_on_the_sign": "yes"}, "the gap, in eV": {"r²SCAN+rVV10": 0.16, "PBEsol": 0.08, "LDA": 0.11, "HSE06": 0.16, "dielectric-dependent hybrid": 0.15, "methods_agree_on_the_sign": "yes"}}, "r²SCAN+rVV10_structure": {"cell_A": [[7.611, 0.0, 0.0], [0.0, 7.611, 0.0], [0.0, 0.001, 7.844]], "fractional_positions": {"Sr": "0.0000 0.9977 0.9970; 0.0000 0.9856 0.5042; 0.0000 0.4884 0.5035; 0.5000 0.0138 0.0021", "Ca": "0.0000 0.4962 0.0103; 0.5000 0.0056 0.5147; 0.5000 0.5177 0.0205; 0.5000 0.5032 0.5065", "Ti": "0.2513 0.2486 0.2615; 0.2537 0.2562 0.7593; 0.2543 0.7507 0.2595; 0.2508 0.7455 0.7600; 0.7487 0.2486 0.2615; 0.7463 0.2562 0.7593; 0.7457 0.7507 0.2595; 0.7492 0.7455 0.7600", "O": "0.2862 0.2830 0.9942; 0.0000 0.2812 0.2167; 0.2259 0.9986 0.2199; 0.2199 0.2263 0.4946; 0.0000 0.2751 0.7810; 0.2395 0.0011 0.7682; 0.2205 0.7135 0.9941; 0.0000 0.7214 0.2737; 0.2873 0.4985 0.2737; 0.2869 0.7784 0.4935; 0.0000 0.7373 0.7178; 0.2692 0.5010 0.7084; 0.7138 0.2830 0.9942; 0.5000 0.2116 0.2806; 0.7741 0.9986 0.2199; 0.7801 0.2263 0.4946; 0.5000 0.2348 0.7088; 0.7605 0.0011 0.7682; 0.7795 0.7135 0.9941; 0.5000 0.7692 0.2061; 0.7127 0.4985 0.2737; 0.7131 0.7784 0.4935; 0.5000 0.7585 0.7826; 0.7308 0.5010 0.7084"}}, "notes_on_the_results": {"doubts": ["The dopants have one of several orientations to the film, the same at every strain. In the stress-free cell, PBEsol's permittivity is 127 normal to this plane, and 36.5 to 355 over the planes that are equivalent without dopants or distortions.", "In r²SCAN+rVV10, PBEsol and the LDA the cell is polar, so its permittivity may be a frozen ferroelectric's, and far from that at room temperature."]}, "run_times": ["a search with the learned potential PET-MAD, 3 runs (20 to 40 atoms): 127 to 363 s each on 16 vCPUs (AMD EPYC, Intel Xeon).", "PBEsol relaxation in VASP, 8 runs (40 atoms): 291 to 491 s each on 32 vCPUs (AMD EPYC, Intel Xeon).", "PBEsol forces on displaced atoms in VASP, 13 runs (40 atoms): 858 to 2,206 s each on 32 vCPUs (AMD EPYC, Intel Xeon).", "PBEsol relaxation in VASP (20 atoms): 2,521 s on 16 vCPUs (Intel Xeon).", "r²SCAN+rVV10 relaxation in VASP, 3 runs (40 atoms): 1,274 to 1,414 s each on 32 vCPUs (AMD EPYC, Intel Xeon).", "PBEsol permittivity and Born charges by perturbation theory in VASP, 3 runs (40 atoms): 1,757 to 2,744 s each on 32 vCPUs (AMD EPYC).", "r²SCAN+rVV10 forces on displaced atoms in VASP, 10 runs (40 atoms): 730 to 1,358 s each on 32 vCPUs (AMD EPYC, Intel Xeon).", "r²SCAN+rVV10 relaxation in VASP, 3 runs (20 atoms): 4,769 to 6,905 s each on 16 vCPUs (Intel Xeon).", "r²SCAN+rVV10 relaxation under constant forces in VASP, 4 runs (40 atoms): 700 to 1,666 s each on 32 vCPUs (AMD EPYC).", "r²SCAN+rVV10 levels on a fine mesh in VASP (40 atoms): 2,123 s on 32 vCPUs (Intel Xeon).", "PBEsol relaxation under constant forces in VASP, 2 runs (40 atoms): 579 to 687 s each on 32 vCPUs (AMD EPYC).", "PBEsol levels on a fine mesh in VASP, 3 runs (40 atoms): 477 to 520 s each on 32 vCPUs (AMD EPYC).", "LDA relaxation in VASP, 2 runs (40 atoms): 575 to 902 s each on 32 vCPUs (AMD EPYC, Intel Xeon).", "LDA forces on displaced atoms in VASP, 5 runs (40 atoms): 241 to 1,967 s each on 32 vCPUs (AMD EPYC, Intel Xeon).", "LDA relaxation in VASP (20 atoms): 3,350 s on 16 vCPUs (AMD EPYC).", "LDA permittivity and Born charges by perturbation theory in VASP (40 atoms): 1,352 s on 32 vCPUs (AMD EPYC).", "LDA relaxation under constant forces in VASP, 2 runs (40 atoms): 328 to 406 s each on 32 vCPUs (AMD EPYC, Intel Xeon).", "LDA levels on a fine mesh in VASP (40 atoms): 536 s on 32 vCPUs (AMD EPYC).", "HSE06 single point in VASP, 2 runs (40 atoms): 1,207 to 1,335 s each on 32 vCPUs (AMD EPYC).", "dielectric-dependent hybrid single point in VASP (40 atoms): 928 s on 32 vCPUs (Intel Xeon)."]}